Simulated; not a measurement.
{"formula": "SrPtBi", "space_group": "P-6m2", "property": "plasma frequency and Fermi velocity", "method": {"name": "r²SCAN+rVV10", "program": "The DFT code and BoltzTraP2 26.3.1", "known_error": "In our tests on 28 metals, its plasma frequencies missed the measured ones by 13% in the median and were mostly too high, most of all in the magnets Fe and FeSn, at 1.7 and 2.6 times the measured."}, "notes": ["BoltzTraP2 interpolated the bands from 484 irreducible k-points. The sums over the Fermi surface are at 300 K, without spin–orbit coupling. The plasma frequency is Drude's, unscreened. All electrons are taken to have one mean free path λ, which isn't calculated. Correlations that make electrons heavier are left out."], "caution": "The crystal's structure or ground state is in some doubt; see the notes after the results.", "values": {"plasma_frequency_eV": 4.33, "rms_fermi_velocity_1e5_m_per_s": 6.75, "resistivity_times_mean_free_path_1e-16_ohm_m2": 18.6, "lowest_plasma_frequency_eV": 4.15, "highest_plasma_frequency_eV": 4.41, "resistivity_times_mean_free_path_along_best_axis_1e-16_ohm_m2": 17.0, "resistivity_times_mean_free_path_along_worst_axis_1e-16_ohm_m2": 19.6}, "structure": {"cell": {"a": 4.695, "c": 4.325}, "sites": [["Sr", "1a", 0, 0, 0], ["Pt", "1d", "1/3", "2/3", 0.5], ["Bi", "1f", "2/3", "1/3", 0.5]], "relaxed_in": "r²SCAN+rVV10", "starting_structure": "a calculated one, made by putting other elements into a structure from the Materials Project or the Crystallography Open Database and relaxing it with the learned potential PET-OMat"}, "ground_state": {"method": "r²SCAN+rVV10", "program": "dft", "energy_above_hull_meV_per_atom": 42, "magnetic_order": "none"}, "notes_on_the_results": {"notes": ["The plasma frequency is 4.41 eV in the ab plane and 4.15 along c, with a root mean square of 4.33. On their own k-mesh, these sums have 0.43 states per eV and atom at the Fermi level.", "The resistivity times λ is 19.6 × 10⁻¹⁶ Ω m² in the ab plane and 17.0 along c, with a harmonic mean of 18.6.", "The remaining notes are on the crystal's structure and ground state.", "The crystal lies 42 meV per atom above another structure of this formula, one from Alexandria in space group Pnma."]}, "run_times": {"this_property": ["r²SCAN+rVV10 single point with band energies, 5 runs (3 atoms, 9×9×9 k-mesh): from 16 s (bands at 84 k-points) to 25 s (bands at 320 k-points) on 4 vCPUs (Intel Xeon), summing to 1.7 min.", "BoltzTraP2, band interpolation and Boltzmann transport, 3 runs (3 atoms, 3 bands): from 7 s (192 irreducible k-points) to 12 s (484 irreducible k-points) on 4 vCPUs (AMD EPYC), summing to 27 s.", "Together these used 8.6 vCPU-minutes."]}}